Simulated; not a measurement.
{"formula": "Ga2O3", "space_group": "R-3c", "property": "a dopant's or impurity's charge states, levels and formation energy", "of": {"defect": "interstitial B"}, "series": ["Guests between the atoms in Ga2O3 (R-3c)", "B between the atoms in different crystals"], "results": {"r²SCAN": {"method": {"name": "r²SCAN supercell at one k-point, searched from several starting structures in PBEsol, corrected for its size, and set against HSE06's band edges, with the energies of the states that are stable or nearly so from a larger supercell of 190 atoms", "program": "VASP 6.6.1 for the supercells and the alignment of the band edges, and our DFT code for the host's permittivities, gap in HSE06 and competing phases, with our own scripts for the search, the relaxations and the size correction", "known_error": "As it's run here, against 10 measured levels of interstitials (all in Si or Ge), this method was 0.08 eV off on average, or 7% of the gap (18% at worst), where guessing mid-gap is 27% off. Any that it didn't find in the gap (2) count as at its edge. That passed our mark. The tests of the method as it's run here weren't blind: the calculation, and our rules for which values count, were refined after results on those cases had been seen, though nothing was fitted to them. Formation energies were checked only for 8 interstitial 3d metals in Si, and were 0.43 eV (16%) from measured ones on average, and mostly too low.", "formation_energies": "They are VASP's, all lowered by 0.17 eV, which is our DFT code's difference from it on single points at a charge of +3, each with its own elements. That is because VASP's PAW files here are lighter."}, "values": {"host_band_gap_in_HSE06_eV": 4.64, "stable_charges": [3, 1, 0], "transition_levels": [{"charges": "+3/+1", "above_valence_band_eV": 4.36, "below_conduction_band_eV": 0.27}, {"charges": "+1/0", "rests_on": "a hydrogen-like model with r²SCAN's band mass", "above_valence_band_eV": 4.62, "below_conduction_band_eV": 0.02, "kind": "shallow donor"}], "formation_energy_with_fermi_level_at_valence_band_top_eV": {"+3": -7.68, "+1": 1.04, "0": 5.67}, "formation_energy_with_fermi_level_in_mid_gap_eV": -0.72, "growth_for_these_energies": {"favours_the_defect": "most", "chemical_potentials_from_elements_at_0_K_eV": {"B": -1.53}, "in_equilibrium_with": ["solid GaO from our own calculations", "solid GaBO₃ from the Materials Project"]}}, "bader_charges": {"method": "Bader's partition of r²SCAN's density in our DFT code, on VASP's structures and spins, in units of e. They are usually much smaller than formal charges.", "by_the_cell's_charge": {"+3": {"guest": 2.41, "nearest_neighbours": [{"element": "O", "count": 3, "mean_charge": -1.48, "in_the_perfect_crystal": -1.34}]}, "+1": {"guest": 1.41, "nearest_neighbours": [{"element": "O", "count": 3, "mean_charge": -1.44, "in_the_perfect_crystal": -1.34}]}}}, "second_code": {"method": "Our DFT code repeated the stable states in r²SCAN as single points on VASP's structures and spins, with its own PAW files and its own energies of the elements. It then searched each for a lower electronic state, with the spin free and the atoms held. The structures, the band edges, any change in a larger supercell and any hydrogen-like estimate are taken from the first calculation, so those aren't checked.", "levels_above_valence_band": {"(+3/+1)": {"VASP_eV": 4.36, "dft_eV": 4.38, "difference_as_percent_of_the_gap": 0.4}}, "formation_energy_from_the_elements_in_mid_gap": {"VASP_eV": -2.08, "dft_eV": -2.25, "difference_as_percent": -8.0}, "search_by_charge": {"+3": "It found no state more than 0.05 eV lower.", "+1": "It found no state more than 0.05 eV lower."}}}, "HSE06": {"method": {"name": "HSE06 supercell at one k-point, with the atoms relaxed from where r²SCAN left them after a search in PBEsol, and corrected for its size, with r²SCAN's changes of energy in a larger supercell of 190 atoms", "program": "Our DFT code, after the semilocal runs in VASP 6.6.1, with our own scripts for the search, the relaxations and the size correction", "known_error": "As it's run here, against 9 measured levels of interstitials (all in Si or Ge), this method was 0.13 eV off on average, or 12% of the gap (28% at worst), where guessing mid-gap is 26% off. Any that it didn't find in the gap (2) count as at its edge. That missed our pass mark, since it lacked over a fifth of the levels. It gave no value for 1 more. The tests of the method as it's run here weren't blind: the calculation, and our rules for which values count, were refined after results on those cases had been seen, though nothing was fitted to them."}, "values": {"host_band_gap_eV": 4.64, "stable_charges": [3, 1, 0], "transition_levels": [{"charges": "+3/+1", "above_valence_band_eV": 4.38, "below_conduction_band_eV": 0.26}, {"charges": "+1/0", "rests_on": "a hydrogen-like model with r²SCAN's band mass", "above_valence_band_eV": 4.62, "below_conduction_band_eV": 0.02, "kind": "shallow donor"}]}}, "DD-RSH-CAM": {"method": {"name": "DD-RSH-CAM supercell at one k-point, with the atoms relaxed from where r²SCAN left them after a search in PBEsol, and corrected for its size, with r²SCAN's changes of energy in a larger supercell of 190 atoms", "program": "Our DFT code, after the semilocal runs in VASP 6.6.1, with our own scripts for the search, the relaxations and the size correction", "known_error": "As it's run here, against 9 measured levels of interstitials (all in Si or Ge), this method was 0.23 eV off on average, or 20% of the gap (54% at worst), and mostly too high, where guessing mid-gap is 26% off. Any that it didn't find in the gap (2) count as at its edge. That missed our pass mark, since it lacked over a fifth of the levels. It gave no value for 1 more. The tests of the method as it's run here weren't blind: the calculation, and our rules for which values count, were refined after results on those cases had been seen, though nothing was fitted to them."}, "values": {"host_band_gap_eV": 5.89, "stable_charges": [3, 1, 0], "transition_levels": [{"charges": "+3/+1", "above_valence_band_eV": 5.35, "below_conduction_band_eV": 0.54}, {"charges": "+1/0", "rests_on": "a hydrogen-like model with r²SCAN's band mass", "above_valence_band_eV": 5.87, "below_conduction_band_eV": 0.02, "kind": "shallow donor"}]}}}, "agreement": "The functionals r²SCAN, HSE06 and DD-RSH-CAM agree that this defect can turn positive (a donor level), and that it is stable at a charge of +3, +1 and 0. A level counts here however deep it is, and needn't dope the crystal. Of the levels that can be compared, (+3/+1) differs most: r²SCAN, HSE06 and DD-RSH-CAM put it 94%, 94% and 91% of the way up their gaps, and differ by 3% of the gap. These results aren't independent: the hybrids start from r²SCAN's structures and spins, or from each other's, and try no other charge, and r²SCAN takes HSE06's band edges.", "formation_energy_from_the_elements_in_mid_gap": {"about": "The guest comes from its element at 0 K, and any atom that it replaces returns to its own, so no compound limits their chemical potentials. The Fermi level is in the middle of HSE06's gap, and each method has its own lowest charge there. The elements have r²SCAN's structures and magnetic orders in each method, but for weak moments and moves worth under 0.05 eV, and any change that r²SCAN found in a larger supercell is added in each. Unless it's noted otherwise, the r²SCAN and rev-vdW-DF2 values are VASP's, shifted by our DFT code's difference from it on single points in r²SCAN. The HSE06 value comes from the same code and supercells as its levels, with no dispersion forces. The rev-vdW-DF2 value comes from single points in VASP on r²SCAN's structures and spins, at each charge within 0.5 eV of the lowest in r²SCAN. HSE06's and rev-vdW-DF2's formation energies haven't been checked against measurements.", "r²SCAN": {"program": "VASP, shifted towards our DFT code", "charge": 3, "energy_eV": -2.25}, "HSE06": {"program": "our DFT code", "charge": 3, "energy_eV": -2.4, "by_charge_with_fermi_level_at_valence_band_top_eV": {"+3": -9.36, "+1": -0.6}}, "rev-vdW-DF2": {"program": "VASP, shifted towards our DFT code", "charge": 3, "energy_eV": -2.21}, "agreement": {"on_the_sign": "they agree", "spread_eV": 0.19, "spread_as_percent_of_the_mean_size": 8}}, "explaining_quantities": {"about": "These are for the first supercell, and the charges that came out stable, except those whose energy is only an estimate. Each functional relaxes from the last one's structure, and stops once it's predicted to gain under 8 meV more (16 in r²SCAN, after its first step), so distances may be a few hundredths of an Å off its own minimum, or still the last one's. One k-point can split bonds that should be equal, by as much as 6% for a soft centre in a narrow gap, and so a splitting of that size doesn't show a real distortion. A guest's move off its site may be false too. Orbitals are Kohn–Sham ones at the supercell's one k-point, which misses the band edges, and count from that functional's own valence-band top with no correction for the cell's charge, so they aren't transition levels. The nearest atoms needn't all be bonded.", "host_band_edges_on_r²SCAN's_structure_with_the_mean_potentials_aligned": {"r²SCAN": {"valence_band_top_eV": 0.0, "conduction_band_bottom_eV": 3.54}, "HSE06": {"valence_band_top_eV": -0.8, "conduction_band_bottom_eV": 3.83}}, "host_static_permittivity_in_r²SCAN_principal_values": [12.3, 12.3, 18.1], "r²SCAN": {"moments_and_shares": "within VASP's atomic spheres", "by_charge": {"+3": {"nearest_atoms_Å": {"O": [1.39, 1.39, 1.39, 2.89]}, "largest_move_of_a_host_atom_Å": 1.49, "the_cell's_moment_μB": 0, "highest_filled_orbital": {"eV": -0.1, "percent_on_the_guest": 0}, "lowest_empty_orbital": {"eV": 4.54, "percent_on_the_guest": 0}}, "+1": {"nearest_atoms_Å": {"O": [1.51, 1.52, 1.53], "Ga": [1.9]}, "largest_move_of_a_host_atom_Å": 0.86, "the_cell's_moment_μB": 0, "highest_filled_orbital": {"eV": 2.7, "percent_on_the_guest": 23}, "lowest_empty_orbital": {"eV": 4.66, "percent_on_the_guest": 2}}}}, "HSE06": {"moments_and_shares": "Hirshfeld's and Voronoi's, in our DFT code", "by_charge": {"+3": {"nearest_atoms_Å": {"O": [1.39, 1.39, 1.39, 2.89]}, "largest_move_of_a_host_atom_Å": 1.49, "the_cell's_moment_μB": 0, "highest_filled_orbital": {"eV": -0.13, "percent_on_the_guest": 0}, "lowest_empty_orbital": {"eV": 5.67, "percent_on_the_guest": 0}}, "+1": {"nearest_atoms_Å": {"O": [1.51, 1.51, 1.52], "Ga": [1.92]}, "largest_move_of_a_host_atom_Å": 0.86, "the_cell's_moment_μB": 0, "highest_filled_orbital": {"eV": 3.0, "percent_on_the_guest": 31}, "lowest_empty_orbital": {"eV": 5.79, "percent_on_the_guest": 1}}}}, "DD-RSH-CAM": {"moments_and_shares": "Hirshfeld's and Voronoi's, in our DFT code", "by_charge": {"+3": {"nearest_atoms_Å": {"O": [1.38, 1.38, 1.38, 2.91]}, "largest_move_of_a_host_atom_Å": 1.51, "the_cell's_moment_μB": 0, "highest_filled_orbital": {"eV": -0.14, "percent_on_the_guest": 0}, "lowest_empty_orbital": {"eV": 6.99, "percent_on_the_guest": 1}}, "+1": {"nearest_atoms_Å": {"O": [1.51, 1.51, 1.52], "Ga": [1.93]}, "largest_move_of_a_host_atom_Å": 0.89, "the_cell's_moment_μB": 0, "highest_filled_orbital": {"eV": 3.36, "percent_on_the_guest": 32}, "lowest_empty_orbital": {"eV": 7.12, "percent_on_the_guest": 1}}}}}, "structure": {"host": {"relaxed_in": "r²SCAN", "relaxed_by": "our DFT code", "cell": {"a": 4.986, "c": 13.444}, "sites": [["Ga", "12c", 0, 0, 0.1446], ["O", "18e", 0.3036, 0, 0.25]], "starting_structure": "a measured one from the Crystallography Open Database"}, "defect_in_r²SCAN": {"supercell_vectors_Å": [[-4.986, -8.635, 0.0], [-9.971, 0.0, 0.0], [-4.986, -2.878, -8.962]], "the_16_nearest_atoms_from_the_guest_by_charge_Å": {"+3": [["O", 0.69, 1.2, 0.0], ["O", -1.39, 0.0, 0.0], ["O", 0.69, -1.2, 0.0], ["O", 1.75, -0.12, 2.29], ["O", -0.98, 1.46, -2.29], ["O", 1.75, 0.12, -2.29], ["O", -0.77, 1.57, 2.29], ["O", -0.98, -1.47, 2.29], ["O", -0.78, -1.59, -2.29], ["Ga", -0.01, 0.0, -2.91], ["Ga", 0.0, -0.01, 2.91], ["Ga", -0.02, 2.81, 0.87], ["Ga", 2.44, 1.39, -0.87], ["Ga", 2.44, -1.39, 0.86], ["Ga", -2.43, 1.42, -0.86], ["Ga", -0.02, -2.81, -0.86]], "+1": [["O", 0.76, 1.18, 0.56], ["O", -1.41, 0.06, 0.55], ["O", 0.65, -1.27, 0.56], ["Ga", 0.0, -0.01, -1.9], ["Ga", 0.0, -0.02, 2.29], ["O", -1.08, 1.56, -2.0], ["O", 1.89, 0.13, -2.0], ["O", -0.83, -1.73, -1.99], ["Ga", 2.46, 1.39, -0.48], ["Ga", -2.45, 1.42, -0.48], ["Ga", -0.02, -2.84, -0.47], ["Ga", -0.01, 2.85, 1.24], ["Ga", 2.49, -1.44, 1.23], ["Ga", -2.48, -1.45, 1.23], ["O", -0.77, 1.6, 2.69], ["O", 1.78, -0.15, 2.69]]}}}, "notes": {"on all the methods": ["Charges from +3 to −1 were calculated, in a supercell of 80 atoms whose images lie 10.0 Å apart. There, at one mean-value k-point, away from Γ, VASP relaxed 56 defect structures with PBEsol, and then, with r²SCAN, the best at each charge that the defect held. A relaxation stops, often at its first step in the second functional, once it is predicted to gain under 4 meV more in the first or 8 meV in the second (16 after its first step), and that gain is counted. One that runs out of steps may have up to 50 meV left. The size correction (after Kumagai and Oba) uses a static permittivity of 12.3 to 18.1 by axis. Of the structures in PBEsol, 24 began from random places, at charges of +3 and +1. Where PBEsol left other forms near the best there, the lowest few were relaxed in r²SCAN too. Last, six in PBEsol began from the best structure of a nearby charge. That stage found no clearly lower state that is counted.", "Only its likeliest places and some random ones were calculated, so a lower one may have been missed.", "A guest that takes a host atom's site, and leaves that atom between the others, can count as this defect too, but the search often misses such forms. The values aren't compared with those of the two as separate defects, which may cost less.", "Only the nearest neighbours are listed, so longer bonds may be left out.", "Every value leaves out spin–orbit coupling, which in r²SCAN hardly changes the host's gap.", "The host was relaxed with its symmetry kept. On a coarser k-mesh that both codes took, VASP's gap with the supercell's PAW files differs from our DFT code's in HSE06 by −0.019 eV (−0.4%), and in DD-RSH-CAM by −0.041 eV (−0.7%). The conduction-band bottom is set by our DFT code's gap, so depths below it from VASP's cells would change by as much against VASP's own.", "DD-RSH-CAM's share of exact exchange comes from the electronic permittivity in r²SCAN, and wasn't made self-consistent. Fitted to the screening in the random-phase approximation on r²SCAN's bands, its inverse range is 1.53 Å⁻¹.", "The search can still miss a lower structure. In 91 settled defects of a random sample, twelve further random starting structures at each charge that they held lowered the least energy at some Fermi level by over 0.1 eV in 11, in r²SCAN's first supercell. The median of those falls was 0.4 eV (17% of the gap), and the largest 1.9 eV. Counting unstable charges too, 27 of 424 states fell by over 0.1 eV. This record's values include no such further random structures.", "To scale any error here, 0.1 eV is 2.2% of this crystal's gap in HSE06. The tests and other runs of ours that the methods' notes cite mostly used earlier builds of the programs."], "on r²SCAN": ["Aligned by the mean electrostatic potential, HSE06's valence-band top lies 0.80 eV below r²SCAN's, and its conduction-band bottom 0.29 eV above r²SCAN's, whose gap is 3.54 eV with the supercell's settings. Unless it is said below, a deep level stays put while those edges move, so its depth changes by that edge's shift.", "With r²SCAN, VASP also relaxed the states that are stable or nearly so in a larger supercell, of 190 atoms whose images lie 13.3 Å apart, and corrected them likewise. That changed their energies by −0.05 eV at +3, −0.16 eV at +2, −0.01 eV at +2 with the electron trapped and −0.23 eV at +1. The results include those changes, while the structures are the first cell's. Any other charge takes the change of the nearest one that was repeated without a trapped carrier. Counting from the valence-band top, the first cell alone gave (+3/+1) at 4.46 eV; (+1/0) shallow, about 0.018 eV from the conduction-band bottom by a hydrogen-like model.", "The level (+3/+1) takes more than one electron at once (negative U), and there the charge +2 lies 0.26 eV higher with its electron self-trapped (and its self-interaction taken out). The level (+1/0) is shallow: no deeper state of its electron was found by a search that began in PBEsol, and a hydrogen-like model with a calculated band mass of 0.26 free-electron masses binds it by roughly 0.018 eV.", "At a charge of +3, it has 3 O at 1.39 Å, and 2 Ga atoms have moved 1.5 Å away from it. At a charge of +1, it has 3 O at 1.52 Å, and one Ga atom has moved 0.9 Å away from it.", "From its element at 0 K, whatever else that would form, it costs 1.53 eV less.", "These further numbers aren't settled. The distortion that traps the electron costs 1.84 eV, so that its light would peak at 2.78 eV.", "With the Fermi level at the valence-band top, the formation energy is −3.06 eV at a charge of +2 and 11.98 eV at −1. By these runs those charges are never stable, and in a larger cell the defect may not keep −1.", "O₂ is taken as no richer than at 1000 K and 1 bar, and all else is at 0 K. With the Fermi level less than 2.56 eV above the valence-band top its energy is below zero, so it would form until it had pushed the Fermi level back.", "HSE06 often makes so wide a gap too narrow, by a few tenths of an eV or, in the widest, by over 2 eV, so levels may lie further from one edge or both than is given, and one just inside the true gap may be missed. The edges' error also passes into the formation energies of charged states, and of those with a shallow or localised carrier.", "The chemical potentials rest on energies at 0 K in r²SCAN, by our DFT code, of the elements, the host and any competing phases, each relaxed within its symmetry and searched for lower magnetic states in small cells. Those phases were picked from lists of known and predicted crystals by earlier calculations and learned potentials' estimates, so one may have been missed. Unmeasured cells that seem to be only the host with a little of the guest weren't counted.", "The potentials depend on a compound of which our lists have no measured structure. If it isn't really so stable, the defect would usually cost less.", "By these energies, which may misrank them, this crystal lies at least 17 meV per atom above another form of its formula. Competing phases that are at least four fifths that formula were raised by as much for that part of their atoms, or that difference would count many times over."], "on HSE06": ["Our DFT code then relaxed the perfect cell and seven of the defect's structures in HSE06, on the same lattice. The perfect cell's atoms hardly moved. The valence-band top and the gap of 4.64 eV are HSE06's by our DFT code for the crystal's own cell, whose atoms were relaxed likewise, but on a k-mesh and with its symmetry kept. That hardly changed the gap.", "At each structure's end our DFT code searched for a lower electronic state, with the net spin free. The atoms were held in that search, so it can miss a state that is lower only once they have moved. For the states that count it found none more than 0.03 eV lower.", "With r²SCAN, VASP also relaxed the states that are stable or nearly so in a larger supercell, of 190 atoms whose images lie 13.3 Å apart, and corrected them likewise. That changed their energies by −0.05 eV at +3, −0.01 eV at +2 and −0.23 eV at +1. HSE06 wasn't run in that cell, and its energies at those charges are given the same changes. Any other charge takes the change of the nearest one that was repeated without a trapped carrier. Where its own electron is spread and not trapped, that state takes the change of the one without it.", "As the Fermi level rises through the gap, the defect's charge goes from +3 to +1, then 0. (+3/+1) lies 4.38 eV above the valence-band top and 0.26 eV below the conduction-band bottom. It takes more than one electron at once (negative U), and there the charge +2 lies 0.10 eV higher by a hydrogen-like estimate. (+1/0) is shallow: no deeper state of its electron was found, and a hydrogen-like model with a calculated band mass of 0.26 free-electron masses binds it by roughly 0.018 eV. No negative state was found to be stable in the gap.", "Counting from the valence-band top, the study from r²SCAN's energies, in the same gap, has (+3/+1) at 4.36 eV; (+1/0) shallow, about 0.018 eV from the conduction-band bottom by a hydrogen-like model.", "At a charge of +3, it has 3 O at 1.39 Å, and 2 Ga atoms have moved 1.5 Å away from it. At a charge of +1, it has 3 O at 1.51 Å, and one Ga atom has moved 0.9 Å away from it.", "The defect's own relaxation in HSE06 gained 0.02 eV at +3, 0.03 eV at +2, 0.04 eV at +1, 0.08 eV at 0 and 0.06 eV at −1.", "These further numbers aren't settled. Another state at a charge of 0 isn't counted, since some of the charge is in a band. If it is counted, then by HSE06's own states, at +3, +2, +1, 0 and −1, (+1/0) lies 0.89 eV inside the conduction band. The energy of so spread an electron depends on the cell. At its one k-point, the perfect crystal's lowest empty level lies 1.18 eV above the conduction-band bottom, and the electron gains up to 0.17 eV by exchange with itself.", "A shallow level's depth isn't the hybrid's own, since the model takes the mass and permittivity that the study in r²SCAN used. HSE06 often makes so wide a gap too narrow, by a few tenths of an eV or, in the widest, by over 2 eV, so levels may lie further from one edge or both than is given, and one just inside the true gap may be missed."], "on DD-RSH-CAM": ["Our DFT code then relaxed the perfect cell and seven of the defect's structures in DD-RSH-CAM, on the same lattice. The perfect cell's atoms moved by up to 0.01 Å, which gained 0.00 eV, and the defect's structures were given the same moves beforehand. The valence-band top and the gap of 5.89 eV are DD-RSH-CAM's by our DFT code for the crystal's own cell, whose atoms were relaxed likewise, but on a k-mesh and with its symmetry kept. That hardly changed the gap. DD-RSH-CAM's share of exact exchange falls from 100% at short range to 25% at long range, which is the inverse of the crystal's electronic permittivity, and is half way between at 0.3 Å.", "At each structure's end our DFT code searched for a lower electronic state, with the net spin free. The atoms were held in that search, so it can miss a state that is lower only once they have moved. For the states that count it found none more than 0.03 eV lower.", "With r²SCAN, VASP also relaxed the states that are stable or nearly so in a larger supercell, of 190 atoms whose images lie 13.3 Å apart, and corrected them likewise. That changed their energies by −0.05 eV at +3, −0.01 eV at +2 and −0.23 eV at +1. DD-RSH-CAM wasn't run in that cell, and its energies at those charges are given the same changes. Any other charge takes the change of the nearest one that was repeated without a trapped carrier. Where its own electron is spread and not trapped, that state takes the change of the one without it.", "As the Fermi level rises through the gap, the defect's charge goes from +3 to +1, then 0. (+3/+1) lies 5.35 eV above the valence-band top and 0.54 eV below the conduction-band bottom. It takes more than one electron at once (negative U), and there the charge +2 lies 0.38 eV higher by a hydrogen-like estimate. (+1/0) is shallow: no deeper state of its electron was found, and a hydrogen-like model with a calculated band mass of 0.26 free-electron masses binds it by roughly 0.018 eV. No negative state was found to be stable in the gap (though the crossing (+1/−1) lies only 0.47 eV inside the conduction band).", "Counting from the valence-band top, the study from r²SCAN's energies, in HSE06's gap of 4.6 eV, has (+3/+1) at 4.36 eV; (+1/0) shallow, about 0.018 eV from the conduction-band bottom by a hydrogen-like model. That puts (+3/+1) 0.27 eV below HSE06's conduction-band bottom.", "At a charge of +3, it has 3 O at 1.38 Å, and 2 Ga atoms have moved 1.5 Å away from it. At a charge of +1, it has 3 O at 1.51 Å, and one Ga atom has moved 0.9 Å away from it.", "The defect's own relaxation in DD-RSH-CAM gained 0.06 eV at +3, 0.08 eV at +2, 0.07 eV at +1, 0.16 eV at 0 and 0.12 eV at −1.", "These further numbers aren't settled. Another state at a charge of 0 isn't counted, since some of the charge is in a band. If it is counted, then by DD-RSH-CAM's own states, at +3, +2, +1, 0 and −1, (+1/0) lies 0.62 eV inside the conduction band. The energy of so spread an electron depends on the cell. At its one k-point, the perfect crystal's lowest empty level lies 1.25 eV above the conduction-band bottom, and the electron gains up to 0.48 eV by exchange with itself.", "A shallow level's depth isn't the hybrid's own, since the model takes the mass and permittivity that the study in r²SCAN used. In our tests on oxides of Zn, Cd or main-group metals, DD-RSH-CAM's gap was usually wider than the measured one, in nine of them by 0.7 eV on average. So this gap may be too wide, and levels may lie nearer one edge or both than is given."]}, "run_times": ["HSE06 single point, with a search for lower states, in our DFT code (80 atoms): 14 s on one H200.", "HSE06 relaxation, with a search for lower states, in our DFT code, 8 runs (80 to 81 atoms): 13 to 24 s each on one H200.", "HSE06 band edges of the host in our DFT code (10 atoms): 11 s on 16 vCPUs (AMD EPYC).", "HSE06 relaxation of the host's own cell in our DFT code (10 atoms): 19 s on 8 vCPUs (AMD EPYC).", "DD-RSH-CAM single point, with a search for lower states, in our DFT code (80 atoms): 18 s on one H200.", "DD-RSH-CAM relaxation, with a search for lower states, in our DFT code, 8 runs (80 to 81 atoms): 13 to 37 s each on one H200.", "DD-RSH-CAM band edges of the host in our DFT code (10 atoms): 16 s on 16 vCPUs (AMD EPYC).", "DD-RSH-CAM relaxation of the host's own cell in our DFT code (10 atoms): 51 s on 8 vCPUs (AMD EPYC).", "DD-RSH-CAM band edges of the host in our DFT code (10 atoms): 34 s on 8 vCPUs (AMD EPYC).", "HSE06 single point of a reference in our DFT code (12 atoms): 20 s on 8 vCPUs (AMD EPYC).", "r²SCAN single point, with a search for lower states, in our DFT code, 3 runs (80 to 81 atoms): 38 to 78 s each on 8 vCPUs (AMD EPYC, Intel Xeon).", "r²SCAN single point of a reference in our DFT code (12 atoms): 4 s on 8 vCPUs (AMD EPYC)."]}